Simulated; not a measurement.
{"material": "amorphous SiO₂/largely crystalline HfO₂ with an oxide layer of 50% B and 50% V", "family": "dipole layers between amorphous silica and largely crystalline hafnia", "design": {"dopant": "B", "codopant": "V", "share": 50}, "added_cations_1e14_per_cm2": {"B": 3.63, "V": 3.63}, "method": "Learned potentials made this structure. NEP89 quenched the two films, and PET-MAD relaxed them, and then, with every mass set to 25 u, melted the middle of the stack at 5000 K, held it at 3200 K for 4.5 ps, cooled it to 1400 K in 9 ps and then to 100 K, and relaxed it. r²SCAN at 500 eV (PAW, Γ point, dipole correction) then relaxed it for up to 12 steps, towards 0.12 eV/Å. Atoms tagged 0 stayed where the potentials put them, and those tagged 2 moved as one body. The undoped stacks' and crystalline oxides' values were calculated beforehand in the DFT code, with the same PAW files. A threshold shift is the vacuum step of a blank, which is the same stack with a layer of HfO₂, less this stack's.", "check_against_measurements": "This method missed its check: for six elements, differences between mean shifts were 0.32 V off, where 0.25 was allowed and predicting no change gives 0.44. That supports a large change's direction, and not its size. The other quantities are unchecked. No measured shift was compared for B. No measured shift was compared for V.", "limits": "There is no silicon channel, gate metal or fixed charge, and the layer was put at the interface by hand. The potentials have no explicit long-range electrostatics. PET-MAD's energies favour large dipoles more than r²SCAN's do, so it probably exaggerates differences between layers. The slab's free faces can set its gap. The melt's height is fixed by an assumed volume for each oxide, which the added thickness mostly repeats.", "note": "This is one small glass. Its step scatters from glass to glass by 0.6 to 1.2 V, depending on the layer, so only the mean of many is a prediction. A state's shares are as the DFT code divides it among the atoms, and another division would give other shares.", "zero_of_the_shifts": "The blank only adds HfO₂ to HfO₂, which should shift nothing, yet its vacuum step lies 0.26 ± 0.05 V from that of the stack with no layer, for an unknown cause. So the zero of these shifts is unsure by about that much, and those from the blank were mostly more negative than the measured ones. This layer's mean shift is negative from the blank and positive from the stack with no layer, so the calculation doesn't show which way it moves a threshold.", "threshold_shift_of_all_cells_V": {"mean": -0.164, "standard_error": 0.074, "cells": 119, "mean_from_the_stack_with_no_layer": 0.111}, "r2SCAN": {"vacuum_step_hafnia_less_silica_eV": -1.563, "slab_gap_eV": 2.198, "highest_filled_state_shares": {"O": 0.95, "Si": 0.0, "Hf": 0.05, "V": 0.0, "B": 0.0}, "lowest_empty_state_shares": {"O": 0.27, "Si": 0.0, "Hf": 0.03, "V": 0.7, "B": 0.0}, "threshold_shift_V": -0.823, "largest_force_left_eV_per_angstrom": 0.114, "dopants": {"B": {"effective_coordination_number": 2.99, "oxygen_bond_angstrom": 1.368, "share_of_its_oxygens_on_Si": 0.58, "share_of_its_oxygens_on_Hf": 0.33}, "V": {"effective_coordination_number": 3.96, "oxygen_bond_angstrom": 1.731, "share_of_its_oxygens_on_Si": 0.29, "share_of_its_oxygens_on_Hf": 0.59}}, "Si_O_Si_bridges": 41, "oxygens_on_one_Si": 14, "O_O_bonds": 0}, "structure_from_the_learned_potentials": {"cell_angstrom": [10.5, 10.5, 29.0], "elements": "O Si Si Si O O O Si O O O Si Si O Si O Si Si Si O Si O O Si O O O Si Si O O O O O Si O O Si O O Si O O O O Si O O Si O O O O Si O Si O O O Si Si O O Si O O O O O O O O Hf O O Hf O O O O Hf O O Hf Hf O Hf O O O Hf O Hf O O O O O Hf O Hf O O O Hf O O Hf O O Hf Hf O O Hf O O O O Hf Hf O O O O Hf O Hf O O Hf O O O Hf O O O Hf O Hf O O Hf V O O O O O B O O B O O V B O O V B O O O V O O", "tags": "111000111110010001101110010110011100010110000011001010110000011100100001212122111212211222111112212121112212111121222211221111222212112222221121111111111111111111111111", "positions_angstrom": [[5.84, 1.182, 13.113], [4.093, 3.933, 11.263], [6.39, 7.379, 8.994], [1.159, 3.825, 5.818], [6.919, 7.622, 5.834], [6.469, 1.469, 6.056], [10.323, 4.197, 9.77], [8.618, 5.412, 12.988], [6.069, 7.312, 14.782], [10.418, 2.926, 12.013], [3.098, 8.373, 10.588], [8.874, 3.632, 6.144], [10.361, 4.846, 8.319], [6.489, 9.288, 12.872], [3.841, 4.795, 5.622], [1.033, 4.197, 7.405], [7.846, 0.888, 6.733], [8.214, 1.057, 9.818], [4.205, 9.362, 9.917], [4.77, 3.497, 5.223], [6.126, 6.224, 11.723], [8.45, 4.517, 11.678], [4.227, 8.966, 14.244], [8.081, 8.376, 6.718], [1.217, 0.791, 8.055], [7.345, 6.381, 12.788], [1.856, 8.238, 7.236], [5.481, 8.225, 13.555], [0.504, 10.46, 9.258], [8.982, 2.022, 6.437], [10.392, 9.069, 8.688], [5.304, 4.86, 11.762], [1.674, 3.822, 14.446], [5.042, 7.283, 12.32], [2.26, 1.358, 6.952], [3.602, 4.779, 7.221], [3.718, 9.927, 8.446], [9.393, 3.498, 10.891], [2.317, 4.683, 5.03], [8.246, 2.63, 10.142], [6.088, 0.073, 11.947], [7.567, 8.204, 8.277], [1.594, 2.268, 5.804], [10.159, 4.002, 5.192], [4.715, 6.122, 5.301], [6.066, 3.047, 6.106], [0.776, 7.844, 11.758], [5.506, 8.515, 9.644], [0.318, 7.854, 7.712], [0.245, 6.421, 8.485], [1.446, 10.219, 10.546], [8.157, 9.908, 6.177], [4.716, 10.398, 11.06], [4.162, 3.597, 8.164], [8.473, 4.487, 14.322], [1.898, 8.986, 11.489], [7.372, 3.883, 5.582], [3.384, 2.216, 7.765], [7.768, 0.681, 8.318], [3.17, 9.232, 7.069], [5.41, 7.195, 6.31], [3.993, 4.027, 9.669], [6.748, 6.417, 10.232], [10.411, 7.696, 15.594], [5.585, 6.609, 7.826], [2.811, 0.039, 6.176], [7.311, 0.323, 10.927], [9.612, 7.793, 6.591], [8.996, 4.578, 7.466], [4.389, 8.449, 6.378], [5.712, 3.369, 7.678], [0.407, 8.031, 14.079], [4.169, 0.162, 23.541], [9.426, 8.844, 20.075], [5.641, 0.163, 22.156], [3.121, 0.204, 19.922], [2.876, 8.92, 23.914], [8.161, 7.162, 21.962], [6.735, 8.9, 16.584], [9.929, 0.321, 18.599], [0.762, 1.952, 18.514], [8.165, 3.662, 21.963], [3.783, 4.695, 19.28], [4.169, 3.663, 23.544], [6.753, 5.416, 22.448], [6.888, 0.139, 18.335], [0.154, 5.656, 17.98], [5.636, 7.164, 22.154], [0.07, 1.912, 23.964], [0.07, 8.914, 23.967], [5.921, 1.821, 17.913], [4.193, 4.61, 16.586], [8.07, 3.757, 19.888], [4.257, 9.029, 19.958], [1.863, 5.512, 20.32], [2.916, 0.164, 21.956], [5.317, 8.912, 23.97], [6.94, 8.866, 20.193], [9.421, 3.662, 23.545], [6.913, 5.514, 20.325], [1.503, 5.417, 22.442], [1.714, 8.962, 20.263], [9.265, 4.345, 17.009], [1.668, 1.699, 20.233], [1.506, 1.915, 22.441], [0.385, 7.166, 22.152], [2.617, 4.25, 11.863], [6.756, 1.913, 22.45], [7.239, 1.858, 20.314], [1.98, 0.021, 18.165], [5.702, 8.778, 18.518], [8.275, 7.085, 19.791], [5.641, 3.664, 22.157], [9.408, 5.372, 19.667], [1.505, 8.915, 22.44], [0.39, 0.165, 22.151], [0.068, 5.414, 23.967], [5.314, 5.414, 23.97], [2.355, 9.577, 12.919], [5.291, 5.308, 18.063], [9.419, 7.164, 23.544], [8.167, 0.157, 21.964], [4.395, 7.121, 18.393], [9.771, 0.707, 9.935], [1.548, 7.186, 18.409], [8.293, 0.091, 19.83], [2.914, 3.665, 21.96], [9.424, 0.161, 23.543], [8.127, 5.416, 23.918], [8.13, 1.915, 23.919], [0.318, 8.921, 18.533], [2.874, 5.419, 23.913], [6.808, 5.405, 16.369], [9.586, 2.739, 19.167], [6.754, 8.914, 22.447], [2.909, 7.173, 21.958], [0.388, 3.666, 22.152], [2.877, 1.916, 23.913], [4.166, 7.165, 23.542], [5.318, 1.913, 23.97], [2.944, 7.32, 19.824], [8.731, 7.466, 15.444], [8.127, 8.913, 23.92], [3.281, 3.248, 15.557], [7.173, 7.386, 16.133], [2.166, 1.776, 12.899], [4.47, 1.638, 16.425], [4.497, 2.94, 14.034], [9.481, 7.342, 18.127], [2.047, 2.028, 16.766], [4.955, 2.215, 12.985], [6.846, 7.031, 18.141], [0.249, 8.959, 16.505], [3.059, 9.615, 14.054], [2.614, 10.385, 15.137], [4.242, 9.771, 17.278], [1.516, 3.208, 12.818], [0.229, 7.356, 12.917], [0.449, 6.269, 16.093], [6.471, 3.663, 18.528], [7.95, 4.138, 15.972], [2.439, 4.633, 19.406], [7.229, 2.651, 16.237], [1.537, 4.063, 18.498], [4.444, 1.414, 19.148], [3.138, 0.406, 16.703], [4.572, 2.466, 11.692], [10.022, 6.188, 12.898]]}, "structure_after_r2SCAN": {"cell_angstrom": [10.5, 10.5, 29.0], "elements": "O Si Si Si O O O Si O O O Si Si O Si O Si Si Si O Si O O Si O O O Si Si O O O O O Si O O Si O O Si O O O O Si O O Si O O O O Si O Si O O O Si Si O O Si O O O O O O O O Hf O O Hf O O O O Hf O O Hf Hf O Hf O O O Hf O Hf O O O O O Hf O Hf O O O Hf O O Hf O O Hf Hf O O Hf O O O O Hf Hf O O O O Hf O Hf O O Hf O O O Hf O O O Hf O Hf O O Hf V O O O O O B O O B O O V B O O V B O O O V O O", "tags": "111000111110010001101110010110011100010110000011001010110000011100100001212122111212211222111112212121112212111121222211221111222212112222221121111111111111111111111111", "positions_angstrom": [[5.828, 1.33, 13.093], [4.012, 4.02, 11.244], [6.368, 7.408, 8.992], [1.159, 3.825, 5.818], [6.919, 7.622, 5.834], [6.469, 1.469, 6.056], [10.312, 4.201, 9.774], [8.554, 5.522, 12.958], [5.938, 7.424, 14.781], [10.367, 3.014, 12.067], [3.103, 8.426, 10.599], [8.874, 3.632, 6.144], [10.361, 4.846, 8.319], [6.428, 9.414, 12.914], [3.841, 4.795, 5.622], [1.033, 4.197, 7.405], [7.846, 0.888, 6.733], [8.204, 1.088, 9.816], [4.21, 9.407, 9.921], [4.77, 3.497, 5.223], [6.03, 6.322, 11.738], [8.418, 4.611, 11.656], [4.147, 9.13, 14.246], [8.081, 8.376, 6.718], [1.217, 0.791, 8.055], [7.249, 6.449, 12.802], [1.856, 8.238, 7.236], [5.387, 8.365, 13.558], [0.483, 10.474, 9.241], [8.982, 2.022, 6.437], [10.392, 9.069, 8.688], [5.17, 4.984, 11.788], [1.666, 4.108, 14.403], [4.974, 7.419, 12.319], [2.26, 1.358, 6.952], [3.602, 4.779, 7.221], [3.718, 9.927, 8.446], [9.362, 3.557, 10.91], [2.317, 4.683, 5.03], [8.235, 2.657, 10.17], [6.059, 0.183, 11.953], [7.567, 8.204, 8.277], [1.594, 2.268, 5.804], [10.159, 4.002, 5.192], [4.715, 6.122, 5.301], [6.066, 3.047, 6.106], [0.77, 7.905, 11.724], [5.52, 8.576, 9.635], [0.318, 7.854, 7.712], [0.245, 6.421, 8.485], [1.446, 10.272, 10.514], [8.157, 9.908, 6.177], [4.7, 10.47, 11.054], [4.162, 3.597, 8.164], [8.452, 4.635, 14.324], [1.885, 9.05, 11.464], [7.372, 3.883, 5.582], [3.384, 2.216, 7.765], [7.768, 0.681, 8.318], [3.17, 9.232, 7.069], [5.41, 7.195, 6.31], [3.98, 4.071, 9.652], [6.68, 6.464, 10.255], [10.299, 7.924, 15.532], [5.585, 6.609, 7.826], [2.811, 0.039, 6.176], [7.293, 0.376, 10.935], [9.612, 7.793, 6.591], [8.996, 4.578, 7.466], [4.389, 8.449, 6.378], [5.712, 3.369, 7.678], [0.315, 8.199, 14.016], [3.969, 0.473, 23.42], [9.264, 9.185, 19.969], [5.442, 0.474, 22.035], [2.956, 0.479, 19.817], [2.677, 9.231, 23.792], [7.962, 7.472, 21.841], [6.614, 9.184, 16.446], [9.79, 0.608, 18.43], [0.607, 2.244, 18.405], [7.965, 3.973, 21.842], [3.567, 5.354, 19.348], [3.969, 3.974, 23.423], [6.553, 5.726, 22.326], [6.766, 0.449, 18.21], [0.076, 5.942, 17.983], [5.436, 7.475, 22.033], [-0.13, 2.223, 23.843], [-0.13, 9.225, 23.845], [5.756, 2.109, 17.824], [4.191, 4.761, 16.693], [7.913, 4.032, 19.792], [4.107, 9.316, 19.846], [1.476, 5.847, 20.178], [2.716, 0.475, 21.834], [5.117, 9.222, 23.848], [6.785, 9.198, 20.09], [9.221, 3.973, 23.423], [6.67, 5.838, 20.158], [1.303, 5.728, 22.321], [1.561, 9.251, 20.15], [9.274, 4.476, 17.037], [1.493, 1.972, 20.115], [1.306, 2.226, 22.32], [0.185, 7.477, 22.03], [2.514, 4.327, 11.787], [6.556, 2.224, 22.328], [7.017, 2.147, 20.208], [1.822, 0.318, 18.054], [5.578, 9.118, 18.408], [8.136, 7.416, 19.704], [5.441, 3.975, 22.036], [9.194, 5.647, 19.575], [1.306, 9.226, 22.318], [0.19, 0.475, 22.029], [-0.132, 5.725, 23.845], [5.115, 5.725, 23.849], [2.303, 9.69, 12.877], [5.256, 5.646, 18.112], [9.219, 7.474, 23.422], [7.967, 0.468, 21.842], [4.328, 7.47, 18.23], [9.756, 0.723, 9.926], [1.49, 7.507, 18.267], [8.169, 0.448, 19.709], [2.714, 3.976, 21.838], [9.224, 0.472, 23.422], [7.928, 5.726, 23.796], [7.93, 2.226, 23.797], [0.196, 9.224, 18.442], [2.674, 5.73, 23.792], [6.838, 5.642, 16.416], [9.437, 2.919, 19.246], [6.555, 9.224, 22.326], [2.71, 7.484, 21.836], [0.189, 3.976, 22.03], [2.678, 2.227, 23.791], [3.966, 7.476, 23.421], [5.118, 2.224, 23.848], [2.864, 7.576, 19.68], [8.621, 7.725, 15.377], [7.928, 9.224, 23.799], [3.284, 3.512, 15.506], [7.075, 7.649, 16.087], [2.149, 1.943, 13.029], [4.359, 1.862, 16.307], [4.531, 3.16, 14.008], [9.405, 7.611, 18.097], [1.965, 2.3, 16.641], [4.942, 2.369, 12.982], [6.771, 7.386, 18.046], [0.139, 9.204, 16.415], [2.977, 9.764, 14.025], [2.483, 10.55, 15.074], [4.1, 10.069, 17.217], [1.463, 3.354, 12.846], [0.163, 7.484, 12.875], [0.303, 6.499, 16.081], [6.302, 3.919, 18.483], [7.936, 4.356, 15.986], [2.238, 4.998, 19.381], [7.167, 2.897, 16.24], [1.49, 4.3, 18.44], [4.263, 1.714, 19.044], [2.978, 0.67, 16.604], [4.496, 2.564, 11.698], [9.93, 6.334, 12.869]]}, "run_times": ["melt and quench of 2 cells with the learned potential PET-MAD, 64 runs (168 atoms): 3,073 to 8,856 s each on 4 vCPUs (AMD EPYC, Intel Xeon).", "r²SCAN relaxation, 128 runs (168 atoms): 133 to 904 s each on 16 vCPUs (AMD EPYC, Intel Xeon).", "HSE06 single point, 4 runs (168 atoms): 426 to 1,150 s each on 16 vCPUs (AMD EPYC, Intel Xeon)."]}